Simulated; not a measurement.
{"formula": "BaMg4Ag2Au", "space_group": "R-3m", "property": "relaxed structure and formation energy", "method": {"name": "r²SCAN", "program": "dft", "known_error": "On alloys and other crystals with few anions or none in our tests, it missed measured formation enthalpies by 0.05 eV per atom and volumes by 1.5% on average. Its competing phases and elements may have used any of our builds. Put on one zero, their energies agreed within 0.13 meV per atom in nine of ten, but about one magnetic run in fifty ended in another state."}, "notes": ["A learned potential took the relaxation's first steps, and DFT finished it. No distortion of lower symmetry was looked for, except any that an order of spins or orbitals brings, so the crystal may be unstable against one.", "The values with spin–orbit coupling rest on a further run, with no atom moved and the spins started along c. All the others leave it out.", "The hull is built from a list of measured and predicted phases of these elements, in the same method. Most of those were relaxed by a learned potential and then loosely by DFT, which in a few left the potential's cell as it was.", "In our tests the cohesive energies of 22 transition metals missed by 0.4 eV per atom on average, and a compound carries its elements' errors in proportion.", "The states at the Fermi level are averaged over about 0.1 eV.", "A label such as Mg1 counts that element's sites, in the structure's order.", "The formation energy is relative to bcc Ba, hcp Mg, fcc Ag and fcc Au.", "Our list of phases has no other structure of this formula, so none was compared."], "caution": "Some of these results are doubtful; see the notes after them.", "values": {"formation_energy_eV_per_atom": -0.25, "energy_above_hull_meV_per_atom": 99, "cohesive_energy_eV_per_atom": 2.51, "band_gap_eV": 0.0, "states_at_fermi_level_per_eV_per_atom": 0.52, "unenhanced_sommerfeld_coefficient_mJ_per_K2_per_mol_of_atoms": 1.21, "density_g_per_cm3": 5.48, "volume_Å3_per_atom": 24.52, "magnetic_order": "ferromagnetic", "kind_of_order_is_decided_in_this_method": false, "net_moment_μB_per_formula_unit": 0.42, "formation_energy_with_spin_orbit_eV_per_atom": -0.256, "band_gap_with_spin_orbit_eV": 0.0, "dimensions_of_bonding": 3, "is_polar": false, "nearest_neighbours_Å": {"Mg–Au": 2.65, "Mg–Ag": 2.73, "Ba–Mg": 3.7}, "neighbours": {"Ba": "6 Mg at 3.70 Å and 6 Ag at 3.97 Å", "Mg1": "3 Au at 2.84 Å, 4 Ag (3 at 3.04 and 1 at 3.12 Å) and 6 Mg (3 at 3.21 and 3 at 3.24 Å)", "Mg2": "1 Au at 2.65 Å, 3 Ag at 2.73 Å, 3 Mg at 3.24 Å and 3 Ba at 3.70 Å", "Ag": "7 Mg (3 at 2.73, 3 at 3.04 and 1 at 3.12 Å), 3 Au at 3.52 Å and 3 Ba at 3.97 Å", "Au": "8 Mg (2 at 2.65 and 6 at 2.84 Å) [cube]"}, "lowest_mixture_of_other_formulas": [{"formula": "BaMg4Au2", "space_group": "P4_2/mnm", "share_of_atoms": 0.438, "formation_energy_eV_per_atom": -0.519, "structure_is_from": "Alexandria"}, {"formula": "MgAg", "space_group": "Pm-3m", "share_of_atoms": 0.25, "formation_energy_eV_per_atom": -0.211, "structure_is_from": "the Materials Project"}, {"formula": "BaMg4Ag2", "space_group": "P4_2/mnm", "share_of_atoms": 0.219, "formation_energy_eV_per_atom": -0.191, "structure_is_from": "Alexandria"}, {"formula": "BaAg2", "space_group": "P6/mmm", "share_of_atoms": 0.094, "formation_energy_eV_per_atom": -0.291, "structure_is_from": "the Materials Project"}], "energy_above_that_mixture_meV_per_atom": 99}, "structure": {"cell": {"a": 4.681, "c": 31.014}, "sites": [["Ba", "3a", 0, 0, 0], ["Mg", "6c", 0, 0, 0.1389], ["Mg", "6c", 0, 0, 0.4147], ["Ag", "6c", 0, 0, 0.2395], ["Au", "3b", 0, 0, 0.5]], "relaxed_in": "r²SCAN", "before_relaxation": {"source": "a calculated one from the Alexandria database", "space_group": "R-3m", "cell": {"a": 4.728, "c": 30.839}, "sites": [["Ba", "3a", 0, 0, 0], ["Mg", "6c", 0, 0, 0.138], ["Mg", "6c", 0, 0, 0.413], ["Ag", "6c", 0, 0, 0.243], ["Au", "3b", 0, 0, 0.5]]}}, "notes_on_the_results": {"notes": ["The BaAg₂ in the mixture lies 7 meV per atom below a measured form, which is in space group Imma (COD 2009180).", "The magnetic order is undecided, since no order with opposed spins was tried. DFT often gives a metal weak moments that the real one lacks, so this one's may not be real.", "Its states at the Fermi level have no value with spin–orbit coupling, since the ground state and the further runs with it and without it don't all have the same net moment, which may or may not be the coupling's doing."]}, "run_times": {"relaxation_and_ground_state": ["The learned potential PET-MAD, first guess at the structure, which DFT may not use (8 atoms): 15 s on 4 vCPUs (AMD EPYC).", "r²SCAN single point, 5 runs (8 atoms): from 8 s (200 k-points, light settings) to 17 s (578 k-points) on 4 vCPUs, summing to 68 s.", "r²SCAN single point (8 atoms, 578 k-points, spin-polarised): 16 s on 16 vCPUs (AMD EPYC).", "r²SCAN relaxation, 3 runs (8 atoms): from 13 s (578 k-points, 6 steps) to 20 s (578 k-points, spin-polarised, 4 steps) on 16 vCPUs, summing to 51 s.", "r²SCAN single point with band energies (8 atoms, 578 k-points, bands at 150 k-points, spin-polarised): 25 s on 16 vCPUs (AMD EPYC).", "r²SCAN single point with density of states, 2 runs (8 atoms, 100 k-points, 800-point k-mesh for the density of states, spin-polarised): 15 to 17 s each on 16 vCPUs (AMD EPYC).", "r²SCAN+SOC single point with density of states (8 atoms, 100 k-points, 800-point k-mesh for the density of states): 24 s on 16 vCPUs (AMD EPYC).", "Together these used 45 vCPU-minutes."]}}